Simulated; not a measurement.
{"molecule": "Au(C2H4)", "what": "The cross section and rate for the ionisation of (ethylene)gold by electrons, with its polarisability, in the gas", "formula": "C2H4Au", "ligands": {"C2H4": "ethylene"}, "about": "Each species is calculated as one molecule in vacuum, in its lowest form found. Molecules are chosen to fill series, and some have never been made.", "series": ["The ions of M(C2H4), in the gas", "The ions of AuL (L neutral), in the gas"], "method": {"structure": "The lowest form found of the neutral, a doublet, from starts that the learned potential OrbMol-v2 proposed. It was relaxed in ωB97X-D3(BJ), in PySCF.", "cross_section": "The binary-encounter-Bethe (BEB) model of Kim and Rudd (Phys. Rev. A 50, 3954), a formula with no fitted constant, on the binding and kinetic energies of Hartree–Fock orbitals from PySCF 2.15.1. Those are in def2-TZVP. The level with the largest share (98%) of the orbital that ωB97X-D3(BJ)'s ion lacks is moved to ωB97M-V's vertical ionisation energy, as is any that lies above that, and the others keep Hartree–Fock's energies, which are often too deep. The rates depend strongly on those levels, so they're rougher than the peak. It's the total over all the ions that a collision gives, but leaves out excitation followed by autoionisation. Orbitals of like energies are listed together. Atoms beyond Ne have that basis uncontracted, and SBKJC core potentials, after Huo and Kim (Chem. Phys. Lett. 319, 576). Ionisation from those cores is left out.", "on_G₀W₀'s_levels": "The same sum, on ωB97X-D3(BJ)'s orbitals in that basis, with their binding energies from PySCF's G₀W₀ (density-fitted, by analytic continuation), and with no level moved. Each estimates a band of the photoelectron spectrum, without spin–orbit coupling, though beyond about 20 eV a real band often breaks up into satellites. Levels that DFT puts deeper than 40 eV only keep DFT's energies, and are marked so. A level's make-up is Löwdin's, in the free atoms' orbitals. Each spin has levels of its own, which only roughly stand for the ion's multiplets.", "dipole_and_polarisability": "ωB97M-V without its VV10 term, in PySCF, with all electrons in x2c-TZVPPall and diffuse functions. The polarisability is the electronic part alone, from the dipole in small static fields."}, "checks_against_measurements": ["On 1 measured peak cross section of a transition metal's compound, BEB on Hartree–Fock's levels is off by 0.30 Å² (2.0%), but that is too few to judge. BEB on G₀W₀'s levels is off by 9.7%.", "The rates, and the cross sections away from the peak, aren't checked.", "On 23 measured first photoelectron bands of transition metals' compounds (mostly closed shells), G₀W₀ is off by a mean of 0.25 eV (2.6%) and at most 0.7 eV, which passes the limit of 5% that was set beforehand. Their deeper levels aren't checked.", "On 16 measured polarisabilities (of hydrides, halides, three metallocenes and OsO4), ωB97M-V is off by a mean of 0.31 Å³ (3.6%), which passes the limit of 6% that was set beforehand, as do its trends. It had no case like this one, so this counts as unchecked."], "vertical_ionisation_energy_eV": {"ωB97M-V": 6.88, "PBE0-D3(BJ)": 7.07, "r²SCAN-D4": 7.33, "B2GP-PLYP-D3(BJ)": 7.07, "CCSD(T)": 7.13}, "Hartree–Fock_orbitals_[binding_eV,kinetic_eV,electrons]": [[6.3, 15.9, 1, "moved to the ionisation energy"], [10.4, 47.8, 1], [10.8, 48.5, 1], [11.9, 68.3, 6], [12.2, 66.9, 2], [13.1, 43.9, 1], [13.8, 43.7, 1], [14.9, 29.2, 2], [17.2, 34.4, 2], [18.7, 25.6, 2], [22.8, 34.0, 2], [29.4, 40.0, 2], [74.4, 67.9, 6], [127.0, 52.2, 2], [306.9, 435.9, 4]], "BEB_cross_section_Å²": {"8 eV": 0.278, "10 eV": 0.747, "12 eV": 1.26, "15 eV": 2.65, "20 eV": 5.0, "30 eV": 8.3, "50 eV": 10.9, "70 eV": 11.4, "100 eV": 11.1, "200 eV": 8.95, "500 eV": 5.35, "1000 eV": 3.27}, "its_peak": {"eV": 72, "Å²": 11.4}, "BEB_rate_coefficient_for_Maxwellian_electrons_m³_per_s": {"kT = 2 eV": {"value": 8.9e-16, "with_the_methods'_highest_and_lowest_ionisation_energies": [6.8e-16, 8.9e-16]}, "kT = 3 eV": {"value": 4.5e-15, "with_the_methods'_highest_and_lowest_ionisation_energies": [3.8e-15, 4.5e-15]}, "kT = 5 eV": {"value": 2.1e-14, "with_the_methods'_highest_and_lowest_ionisation_energies": [1.9e-14, 2.1e-14]}, "kT = 10 eV": {"value": 9e-14, "with_the_methods'_highest_and_lowest_ionisation_energies": [8.6e-14, 9e-14]}}, "on_G₀W₀'s_levels": {"G₀W₀_levels_[binding_eV,kinetic_eV,electrons,make-up]": [[6.9, 20.5, 1, "80% Au 6s"], [9.6, 54.6, 1, "68% Au 5d"], [9.9, 55.9, 1, "70% Au 5d"], [10.2, 67.0, 4, "98% Au 5d"], [10.5, 67.3, 3, "99% Au 5d"], [10.6, 64.6, 1, "94% Au 5d"], [12.3, 36.0, 1, "71% C 2p, 24% Au 5d"], [12.8, 36.1, 1, "67% C 2p, 25% Au 5d"], [14.0, 29.4, 2, "50% C 2p, 46% H 1s"], [15.7, 34.8, 2, "68% C 2p, 25% H 1s"], [17.2, 25.9, 2, "66% C 2p, 27% H 1s"], [20.4, 34.9, 2, "35% H 1s, 35% C 2s"], [25.4, 40.7, 2, "65% C 2s, 21% H 1s"], [66.2, 68.6, 6, "100% Au 5p", "DFT's"], [114.9, 53.7, 2, "99% Au 5s", "DFT's"], [280.7, 435.4, 4, "99% C 1s", "DFT's"]], "BEB_cross_section_Å²": {"8 eV": 0.235, "10 eV": 0.67, "12 eV": 1.69, "15 eV": 3.47, "20 eV": 6.29, "30 eV": 10.0, "50 eV": 12.8, "70 eV": 13.3, "100 eV": 12.9, "200 eV": 10.3, "500 eV": 6.08, "1000 eV": 3.7}, "its_peak": {"eV": 70, "Å²": 13.3}, "BEB_rate_coefficient_for_Maxwellian_electrons_m³_per_s": {"kT = 2 eV": 9.8e-16, "kT = 3 eV": 5.4e-15, "kT = 5 eV": 2.6e-14, "kT = 10 eV": 1.1e-13}, "agreement": "Its first level, at 6.90 eV, is 1% above ωB97M-V's vertical ionisation energy without its spin–orbit shift. Its peak is 16% above that on Hartree–Fock's levels, and its rate at kT = 3 eV is 20% above theirs."}, "in_ωB97M-V": {"dipole_moment_D": 3.08, "mean_polarisability_Å³": 10.4}, "atoms_in_ωB97X-D3(BJ)_Å": "Au 0.000 0.000 0.000; C 1.914 0.906 1.174; C 0.945 1.845 1.254; H 2.657 0.929 0.384; H 2.051 0.169 1.957; H 0.880 2.651 0.531; H 0.274 1.891 2.104", "run_times": ["ωB97X-D3(BJ) relaxations of a neutral species, with its vibrations, and its single points in four functionals and with spin–orbit coupling, and its ions at that structure, its Hartree–Fock orbitals and its dipole in small fields, in PySCF (7 atoms): 573 s on 4 vCPUs (AMD EPYC).", "ωB97X-D3(BJ) single points of a neutral and its cation, with the neutral's Hartree–Fock orbitals and G0W0 levels, in PySCF (7 atoms): 43 s on 4 vCPUs (Intel Xeon)."]}